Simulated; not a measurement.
{"material": "amorphous Hf₇₀Ti₃₀ oxide", "family": "amorphous high-κ oxides", "design": {"base": "Hf", "second": "Ti", "second_percent": 30, "third": null, "third_percent": 0, "fourth": null, "fourth_percent": 0, "nitrogen": 0}, "nominal_atomic_percent": {"Hf": 23.33, "O": 66.67, "Ti": 10.0}, "method": "One cell of this glass, which learned potentials quenched from the melt and DFT then relaxed. One cell's values scatter about the glass's. Springs kept the hot anions from pairing. So fast a quench leaves more disorder than a real glass has, and the composition may really crystallise or unmix. VASP then calculated the cells in r²SCAN+rVV10 at one k-point, without spin. A cell counts as relaxed if no force is over 0.15 eV/Å. A learned potential proposes how the ions follow a strain or a field, and directions in which it slides are pinned. That can leave one cell's modulus a fifth too high. The moduli are Voigt's averages, an upper bound. Neighbours are counted within 1.32 times the cation's usual distance to its three nearest anions, and their means are over the cations. The mean bond length averages each kind of bond's median. The formation energy is from the elements' crystals and molecules, whose runs had their own cutoff and k-meshes, with no correction. The electrons' responses are plain r²SCAN's. The spectrum is of independent electrons on a finer mesh, with the empty bands raised by HSE06's shift. Tauc's line is fitted where α is 30,000 to 200,000 per cm, and no gap is given where it ends well below the cells' lowest transitions. The index is at 633 nm, from ε∞ in a finite field, with that spectrum's dispersion.", "check_against_measurements": {"summary": "Against measurements on dense films and bulk glasses of oxides and oxynitrides, this method's mean error, and its root-mean-square error in a change, were: density 1% low and 5% (45 cases); Young's modulus 18% low and 21% (29 cases); index 1% high and 3% (34 cases); dielectric constant κ 3% low and 37% (76 cases); Tauc gap 13% low and 23% (31 cases, and 1 with no value). Over amorphous materials of all sorts, they were 1% high and 2% for 50 bond lengths, and 1% high and 13% for 53 coordination numbers. No formation energy or thermal conductivity was compared.", "properties": {"density": {"bar": "met", "least_change_taken_as_resolved": "12%"}, "Young's modulus": {"bar": "missed, with an error in a change of 21% (23% among films), against a bar of 11% and 64% for predicting no change", "least_change_taken_as_resolved": "26%"}, "refractive index": {"bar": "missed, with an error in a change of 4.1% among films, against a bar of 3.5% and 19% for predicting no change", "least_change_taken_as_resolved": "7%"}, "dielectric constant κ": {"bar": "missed, with an error in a change of 37% (45% among films), against a bar of 15% and 90% for predicting no change", "least_change_taken_as_resolved": "57%"}, "Tauc gap": {"bar": "missed, with an error in a change of 23%, against a bar of 9% and 39% for predicting no change", "least_change_taken_as_resolved": "26%"}, "mean bond length": {"bar": "missed, with an error in a change of 2.7% among films, against a bar of 2% and 22% for predicting no change", "least_change_taken_as_resolved": "4%"}, "mean coordination number": {"bar": "missed, with an error in a change of 13% (15% among films), against a bar of 10% and 69% for predicting no change", "least_change_taken_as_resolved": "17%"}}}, "atoms_in_the_cell": {"Hf": 23, "O": 66, "Ti": 10}, "density_g_per_cm3": 7.734, "youngs_modulus_gpa": 123.52, "mean_coordination": 6.091, "mean_bond_length_angstrom": 2.05, "formation_energy_ev_per_atom": -3.595, "static_dielectric_constant": 19.102, "refractive_index": 2.147, "tauc_gap_ev": 4.333, "bulk_modulus_gpa": 127.209, "shear_modulus_gpa": 46.153, "electronic_dielectric_constant": 4.439, "hse06_gap_between_levels_at_gamma_ev": 4.425, "failures": [], "structure_from_the_learned_potential": {"cubic_cell_side_angstrom": 10.672, "positions_angstrom": {"Hf": [[6.019, 7.17, 0.656], [3.76, 9.394, 6.569], [2.883, 8.325, 9.377], [2.56, 0.84, 1.052], [3.053, 4.366, 10.218], [9.832, 8.007, 4.477], [3.574, 3.659, 6.373], [4.076, 1.164, 8.768], [9.115, 5.676, 1.547], [6.192, 1.11, 0.758], [6.139, 8.765, 4.114], [0.997, 2.299, 8.552], [1.929, 10.047, 3.917], [0.041, 5.943, 9.428], [8.659, 1.017, 8.665], [0.022, 2.156, 2.965], [10.516, 4.617, 5.554], [2.371, 6.664, 5.699], [0.602, 8.641, 0.955], [7.163, 3.204, 6.1], [5.054, 5.985, 8.128], [3.396, 6.992, 2.323], [4.607, 1.386, 4.215]], "O": [[2.544, 5.913, 3.798], [6.47, 8.578, 9.955], [2.722, 2.126, 7.42], [6.509, 6.778, 4.667], [3.487, 0.4, 2.781], [3.391, 3.194, 4.342], [8.058, 7.378, 0.834], [7.063, 3.236, 0.599], [6.833, 10.09, 1.675], [0.404, 6.565, 5.222], [9.181, 6.079, 3.556], [0.057, 3.036, 6.868], [5.684, 8.737, 6.095], [2.013, 8.436, 2.455], [5.315, 10.538, 7.712], [2.516, 5.306, 1.268], [2.962, 10.185, 8.366], [1.838, 4.703, 6.235], [10.463, 0.745, 7.699], [8.067, 9.061, 3.847], [4.399, 0.441, 0.072], [2.525, 2.072, 9.981], [9.522, 9.577, 0.293], [7.05, 5.422, 2.107], [1.014, 7.719, 9.688], [8.103, 3.015, 8.946], [0.051, 6.613, 0.92], [1.167, 4.211, 9.343], [5.589, 2.084, 2.486], [3.215, 0.241, 5.346], [0.937, 0.259, 2.206], [9.095, 7.249, 8.992], [5.269, 2.435, 6.033], [8.186, 1.517, 6.666], [9.215, 4.844, 10.33], [10.039, 8.704, 2.566], [2.399, 7.969, 7.217], [5.926, 0.033, 4.392], [9.063, 0.924, 2.696], [5.946, 1.806, 9.315], [10.257, 1.931, 9.966], [2.047, 9.782, 0.082], [9.39, 2.864, 4.76], [6.645, 3.813, 4.219], [3.308, 8.364, 4.74], [0.78, 4.0, 3.776], [5.928, 5.594, 10.044], [3.217, 6.078, 9.159], [0.541, 9.239, 5.042], [1.861, 2.67, 1.926], [4.34, 3.843, 8.535], [3.967, 7.631, 0.392], [9.565, 3.556, 1.792], [8.073, 1.057, 10.65], [4.176, 5.646, 6.334], [5.285, 7.766, 2.526], [8.353, 5.029, 5.84], [4.528, 5.034, 2.601], [8.793, 7.883, 6.215], [6.52, 4.401, 7.631], [6.801, 7.031, 7.74], [0.666, 1.147, 4.663], [4.684, 3.5, 0.448], [7.995, 9.77, 8.443], [10.166, 5.576, 7.524], [4.646, 8.065, 8.284]], "Ti": [[6.307, 8.979, 7.877], [5.75, 3.921, 2.024], [2.465, 4.183, 2.99], [8.91, 2.963, 0.108], [7.431, 5.487, 4.077], [6.28, 3.619, 9.44], [8.356, 8.557, 9.98], [8.611, 9.988, 2.184], [10.072, 1.562, 5.949], [8.492, 6.51, 7.216]]}}, "structure_relaxed_by_dft": {"cubic_cell_side_angstrom": 10.659, "positions_angstrom": {"Hf": [[6.017, 7.128, 0.682], [3.754, 9.382, 6.573], [2.872, 8.318, 9.372], [2.558, 0.839, 1.043], [3.04, 4.339, 10.211], [9.819, 7.99, 4.469], [3.57, 3.66, 6.35], [4.089, 1.181, 8.752], [9.119, 5.664, 1.546], [6.183, 1.129, 0.758], [6.11, 8.751, 4.132], [1.004, 2.29, 8.526], [1.925, 10.037, 3.904], [0.042, 5.933, 9.414], [8.648, 1.02, 8.661], [0.008, 2.145, 2.954], [10.496, 4.611, 5.546], [2.373, 6.656, 5.685], [0.59, 8.643, 0.948], [7.164, 3.199, 6.078], [5.039, 5.985, 8.118], [3.397, 6.997, 2.323], [4.594, 1.379, 4.214]], "O": [[2.548, 5.894, 3.788], [6.454, 8.523, 9.942], [2.727, 2.133, 7.405], [6.485, 6.766, 4.671], [3.469, 0.4, 2.78], [3.403, 3.201, 4.319], [8.052, 7.38, 0.857], [7.052, 3.238, 0.609], [6.83, 10.077, 1.636], [0.409, 6.55, 5.207], [9.177, 6.063, 3.559], [0.056, 3.027, 6.853], [5.68, 8.739, 6.103], [1.993, 8.423, 2.459], [5.311, 10.531, 7.712], [2.495, 5.286, 1.271], [2.96, 10.188, 8.364], [1.833, 4.692, 6.216], [10.448, 0.744, 7.68], [8.043, 9.027, 3.849], [4.394, 0.467, 0.071], [2.52, 2.078, 9.966], [9.504, 9.574, 0.293], [7.051, 5.43, 2.092], [1.003, 7.719, 9.673], [8.106, 3.029, 8.939], [0.056, 6.615, 0.92], [1.166, 4.204, 9.314], [5.569, 2.079, 2.482], [3.216, 0.244, 5.342], [0.921, 0.254, 2.192], [9.076, 7.231, 8.989], [5.267, 2.434, 6.019], [8.17, 1.521, 6.672], [9.214, 4.845, 10.324], [10.016, 8.686, 2.564], [2.402, 7.95, 7.212], [5.935, 0.041, 4.368], [9.037, 0.916, 2.717], [5.968, 1.799, 9.307], [10.25, 1.925, 9.948], [2.063, 9.762, 0.091], [9.358, 2.859, 4.758], [6.638, 3.814, 4.195], [3.329, 8.351, 4.726], [0.774, 3.981, 3.772], [5.937, 5.573, 10.022], [3.214, 6.061, 9.157], [0.545, 9.223, 5.039], [1.852, 2.659, 1.915], [4.34, 3.832, 8.528], [3.969, 7.596, 0.395], [9.555, 3.546, 1.789], [8.08, 1.087, 10.652], [4.171, 5.64, 6.327], [5.283, 7.773, 2.529], [8.34, 5.019, 5.835], [4.554, 5.081, 2.539], [8.796, 7.864, 6.218], [6.508, 4.392, 7.609], [6.784, 7.023, 7.726], [0.664, 1.149, 4.65], [4.679, 3.475, 0.442], [7.969, 9.771, 8.461], [10.154, 5.566, 7.511], [4.63, 8.065, 8.278]], "Ti": [[6.292, 8.969, 7.892], [5.759, 3.915, 2.018], [2.441, 4.18, 2.976], [8.906, 2.949, 0.101], [7.42, 5.487, 4.066], [6.27, 3.627, 9.42], [8.339, 8.536, 9.984], [8.584, 9.963, 2.204], [10.053, 1.552, 5.941], [8.474, 6.493, 7.213]]}}, "run_times": ["melt and quench on the learned potential PET-MAD-S 1.6 (with VASP's single points, to correct its pressure), 6 runs (99 to 102 atoms): 6,252 to 10,474 s each on 4 vCPUs (AMD EPYC, Intel Xeon).", "r²SCAN+rVV10 relaxation in VASP, 6 runs (99 to 102 atoms): 372 to 6,483 s each on 16 vCPUs (AMD EPYC, Intel Xeon).", "r²SCAN response to a field in VASP, 4 runs (99 to 102 atoms): 925 to 2,317 s each on 16 vCPUs (AMD EPYC, Intel Xeon).", "r²SCAN+rVV10 force constants in VASP, 4 runs (99 to 102 atoms): 804 to 1,888 s each on 16 vCPUs (AMD EPYC, Intel Xeon).", "r²SCAN+rVV10 elastic constants in VASP, 6 runs (99 to 102 atoms): 1,114 to 3,709 s each on 16 vCPUs (AMD EPYC, Intel Xeon).", "HSE06 levels in VASP, 4 runs (99 to 102 atoms): 172 to 337 s each on 16 vCPUs (AMD EPYC, Intel Xeon).", "r²SCAN optical spectrum in VASP, 4 runs (99 to 102 atoms): 624 to 824 s each on 16 vCPUs (AMD EPYC, Intel Xeon)."]}